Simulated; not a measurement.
{"formula": "KTlPaI6", "space_group": "P-31c", "property": "orbital make-up of the electronic states", "method": {"name": "r²SCAN+rVV10, with Löwdin's projections of the states", "program": "our DFT code", "known_error": "In our tests on 61 crystals, our DFT code and VASP agreed within 0.05 eV on a centre and 1 point on a share nine times in ten, but another choice of orbitals often changes a share by 10 to 60% of itself, and typically moves a centre by 0.1 eV, or by 0.3 for an early metal's d and 0.7 for a metal's p."}, "notes": ["Our DFT code projects the states on free atoms' orbitals, made orthogonal by Löwdin's method, and our own script averages over energy, so counts and shares are approximate.", "A shell's centre is the mean energy of the middle 80% of its filled states, over all its element's atoms, and its marks are the means around their 10% and 90% points. Its count includes its share of the bonds, so a formally empty shell has one too.", "Energies are from the valence-band top, and states are counted down to −12 eV, or −17 for K 3p, Tl 6s, Tl 6p, Pa 6d and I 5p. A shell may have gaps between its marks, so its centre is a mean and needn't be a level. Weight in a distant band can pull a mark far out, and the centre too.", "In reality the 5f states of Pa are much changed by spin–orbit coupling and by correlation, which are left out, so their figures are only a rough guide.", "The shares of the highest filled and the lowest empty state are means over any states that are degenerate with them. Those within 0.3 eV can differ, since a flatter band nearby can outweigh that state.", "The rest of the states lies in shells that aren't named, such as most elements' outer s, or in no orbital, as between the atoms. Most metals' empty p shells aren't projected on, so their neighbours' counts and shares take in part of that weight.", "The d shell of Pa is wide enough to take in part of the neighbours' states, so its weight in the filled states can be too high.", "These states are calculated without spin–orbit coupling, which would split I 5p and Tl 6p.", "The remaining notes are on the crystal's structure and ground state.", "Few compounds of Pa have been made, so a missing competing phase is likelier than usual.", "A partly filled 5f shell has several states in r²SCAN, and a calculation can end in one that is up to 0.1 eV per atom above the lowest, with another gap and another ranking of the magnetic orders.", "r²SCAN puts the filled 5f levels of protactinium too high and the empty ones too low, so the real gap may be much wider than r²SCAN's, as it was by 1.5 to 2 eV in our tests of three dioxides.", "With spin–orbit coupling a gap in r²SCAN+rVV10 is usually too narrow, so it needn't be nearer the real one than the gap without.", "r²SCAN+rVV10 can choose the wrong magnetic order, or give one to a crystal that really has none."], "caution": "The crystal's structure or ground state is in some doubt; see the notes after the results.", "structure": {"cell": {"a": 8.405, "c": 13.923}, "sites": [["K", "2c", "1/3", "2/3", 0.25], ["Tl", "2b", 0, 0, 0], ["Pa", "2d", "2/3", "1/3", 0.25], ["I", "12i", 0.0386, 0.3738, 0.623]], "relaxed_in": "r²SCAN+rVV10", "starting_structure": "a calculated one from the Alexandria database"}, "values": {"filled_shells": {"K 3p": {"electrons_per_atom": 6.0, "centre_eV": -14.02, "lower_mark_eV": -14.0, "upper_mark_eV": -13.9}, "Tl 6s": {"electrons_per_atom": 2.0, "centre_eV": -5.06, "lower_mark_eV": -5.8, "upper_mark_eV": -1.6}, "Tl 6p": {"electrons_per_atom": 0.9, "centre_eV": null, "lower_mark_eV": null, "upper_mark_eV": -2.3}, "Pa 6d": {"electrons_per_atom": 2.4, "centre_eV": null, "lower_mark_eV": null, "upper_mark_eV": -2.5}, "Pa 5f": {"electrons_per_atom": 1.8, "centre_eV": -0.91, "lower_mark_eV": -2.4, "upper_mark_eV": 0.0}, "I 5p": {"electrons_per_atom": 5.3, "centre_eV": -2.53, "lower_mark_eV": -3.6, "upper_mark_eV": -1.7}}, "shares_within_0.3_eV_of_the_valence_band_top_percent": {"Pa 5f": 100}, "shares_within_0.3_eV_of_the_conduction_band_bottom_percent": {"Pa 5f": 85, "I 5p": 10, "Tl 6p": 1, "the rest": 2}, "shares_of_the_highest_filled_state_percent": {"Pa 5f": 100}, "shares_of_the_lowest_empty_state_percent": {"Pa 5f": 86, "I 5p": 8, "Tl 6p": 3, "the rest": 3}}, "ground_state": {"method": "r²SCAN+rVV10", "program": "our DFT code", "energy_above_hull_meV_per_atom": 54, "magnetic_order": "antiferromagnetic", "kind_of_order_is_decided_in_this_method": false}, "notes_on_the_results": {"notes": ["Part of Tl 6p lies far down, among the s bands, which pull its lower mark down to −12.7 eV, and can pull its centre too, which comes out at −4.69 eV, so neither is given as a value.", "Part of Pa 6d lies far down, among the s bands, which pull its lower mark down to −12.8 eV, and can pull its centre too, which comes out at −4.22 eV, so neither is given as a value.", "The highest energy at which K 3p holds most of the states is −13.99 eV, and the next band begins 0.85 eV above that.", "The remaining notes are on the crystal's structure and ground state.", "The ground state's moments on protactinium are the spins alone, without the orbital moments that spin–orbit coupling brings. The real moments on protactinium, and their order, may be quite different, or they may vanish.", "The magnetic order is undecided, since the lowest states are too close to rank with confidence. The spins lie 8.4 Å or more apart and hardly couple, so they would be paramagnetic at all but the lowest temperatures.", "The ground state's band edges weren't searched for again with spin–orbit coupling, so its gap with that may be too wide."]}, "run_times": {"this_property": ["Our DFT code, r²SCAN+rVV10 single point with density of states (18 atoms, 48 k-points, 256-point k-mesh for the density of states, spin-polarised): 2.8 min on 16 vCPUs (AMD EPYC)."]}}